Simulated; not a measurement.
{"formula": "Li2ZnBr4", "space_group": "Pnma", "property": "elastic stiffness", "method": {"name": "r²SCAN, from the stresses under strains of about 1% with the atoms relaxed, at 0 K", "program": "dft", "known_error": "In our tests of r²SCAN on semiconductors and insulators without moments, the bulk modulus was typically 6% from the measured one (167 crystals), and the shear modulus 4%, mostly too high (57)."}, "notes": ["The constants are the independent ones, in Voigt's notation, with x along a and y in the plane of a and b.", "The first three moduli are a polycrystal's, as Hill's means of Reuss's and Voigt's bounds, and they give the sound speeds and the Debye temperature. The hydrostatic bulk modulus is a single crystal's, in the limit of zero pressure. The minimum conductivity is Cahill's estimate of what vibrations alone would carry in the same solid fully disordered, at high temperature, and isn't the crystal's.", "An elastically stable crystal can still have unstable vibrations.", "The remaining notes are on the crystal's structure and ground state.", "The gap of a halide in r²SCAN is typically 25 to 35% too narrow, by our tests."], "structure": {"cell": {"a": 13.609, "b": 7.878, "c": 6.465}, "sites": [["Li", "4a", 0, 0, 0], ["Li", "4c", 0.2335, 0.25, 0.5017], ["Zn", "4c", 0.4127, 0.25, 0.0909], ["Br", "4c", 0.0749, 0.25, 0.2505], ["Br", "4c", 0.4109, 0.25, 0.7228], ["Br", "8d", 0.1662, 0.5076, 0.7515]], "relaxed_in": "r²SCAN", "starting_structure": "a measured one from the Crystallography Open Database"}, "values": {"bulk_modulus_GPa": 20.9, "shear_modulus_GPa": 11.0, "young_modulus_GPa": 28.1, "poisson_ratio": 0.28, "elastically_stable": true, "elastic_constants_GPa": {"C11": 33.4, "C12": 13.5, "C13": 11.1, "C22": 33.2, "C23": 10.9, "C33": 53.3, "C44": 9.9, "C55": 9.1, "C66": 9.9}, "density_g_per_cm3": 3.82, "hydrostatic_bulk_modulus_GPa": 20.6, "bulk_modulus_bounds_GPa": [20.6, 21.2], "shear_modulus_bounds_GPa": [10.6, 11.4], "universal_anisotropy_index": 0.4, "bulk_over_shear_modulus": 1.9, "young_moduli_along_x_y_z_GPa": [27.0, 26.9, 48.1], "linear_compressibilities_along_x_y_z_per_TPa": [18.6, 18.9, 11.0], "longitudinal_sound_speed_km_per_s": 3.05, "transverse_sound_speed_km_per_s": 1.7, "mean_sound_speed_km_per_s": 1.89, "debye_temperature_K": 193, "minimum_lattice_thermal_conductivity_W_per_m_K": 0.42}, "ground_state": {"method": "r²SCAN", "program": "dft", "energy_above_hull_meV_per_atom": 3, "magnetic_order": "none"}, "run_times": {"this_property": ["r²SCAN relaxation in a fixed cell for the elastic constants, 7 runs (28 atoms, 36 k-points): from 17 s (3 steps) to 32 s (4 steps) on 16 vCPUs (AMD EPYC), summing to 2.8 min."]}}